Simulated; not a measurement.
{"formula": "Ca3InP3", "space_group": "Pnma", "property": "point defect", "of": {"defect": "Cr on In's site"}, "method": {"name": "r²SCAN supercell at one k-point, searched from several starting structures in PBEsol, corrected for its size, and set against HSE06's band edges", "program": "VASP 6.6.1, with our DFT code for the band edges and the permittivity, and pydefect 0.10.1 for the correction", "known_error": "Twenty-nine levels of Ti to Cu, nearly all in tetrahedral semiconductors, were 0.2 eV from measured ones on average, but both in gaps of over 3.5 eV were 0.8 too high; formation energies were 0.5 eV off for Schottky and Frenkel pairs, nearly all in halides, and a like calculation of neutral oxygen vacancies was 0.8 eV off."}, "notes": ["Charges from +3 to −3 were calculated, in a supercell of 84 atoms whose images lie 12.1 Å apart. There, at one mean-value k-point, away from Γ, VASP relaxed 38 defect structures with PBEsol, and then, with r²SCAN, the best at each charge that the defect held. A relaxation stops, often at its first step in the second functional, once it is predicted to gain under 4 meV more in the first or 8 meV in the second, and that gain is counted. One that runs out of steps may have up to 50 meV left. The size correction (after Kumagai and Oba) uses a static permittivity of 16 to 22 by axis.", "Only the nearest neighbours are listed, so longer bonds may be left out.", "The remaining notes are on the crystal's structure and ground state.", "The gap in r²SCAN is typically 20 to 30% too narrow, by our tests."], "caution": "Some of these results are doubtful; see the notes after them.", "values": {"host_band_gap_eV": 1.68, "stable_charges": [1, 0, -1, -2], "transition_levels": [{"charges": "+1/0", "above_valence_band_eV": 0.51, "below_conduction_band_eV": 1.17}, {"charges": "0/-1", "above_valence_band_eV": 0.82, "below_conduction_band_eV": 0.85}, {"charges": "-1/-2", "above_valence_band_eV": 1.38, "below_conduction_band_eV": 0.3}], "formation_energy_with_fermi_level_at_valence_band_top_eV": {"+3": 0.67, "+2": 0.09, "+1": -0.1, "0": 0.41, "-1": 1.24, "-2": 2.61}, "formation_energy_with_fermi_level_in_mid_gap_eV": 0.4, "growth_for_these_energies": {"favours_the_defect": "most", "chemical_potentials_from_elements_at_0_K_eV": {"Cr": -0.09, "In": -0.23}, "in_equilibrium_with": ["solid Ca₁₁InP₉ (structure by analogy)", "solid CrP from the Materials Project", "solid CaCr₂P₂ from our own calculations"]}, "unpaired_electrons": {"+1": 2, "0": 3, "-1": 4, "-2": 5}, "capture_of_a_carrier": {"charge_before": 0, "captures": "electron", "zero_phonon_line_eV": 0.85, "relaxation_energy_eV": 0.35, "mean_phonon_energy_meV": 32, "huang_rhys_factor": 10.9, "classical_barrier_to_nonradiative_capture_eV": 0.18, "emission_peak_if_radiative_eV": 0.5, "emission_width_at_300_K_eV": 0.34}}, "structure": {"cell": {"a": 12.064, "b": 4.145, "c": 13.512}, "sites": [["Ca", "4c", 0.0665, 0.25, 0.1016], ["Ca", "4c", 0.2698, 0.25, 0.2896], ["Ca", "4c", 0.3471, 0.25, 0.0053], ["In", "4c", 0.0508, 0.25, 0.7], ["P", "4c", 0.0511, 0.25, 0.367], ["P", "4c", 0.1028, 0.25, 0.8865], ["P", "4c", 0.2526, 0.25, 0.6287]], "relaxed_in": "r²SCAN", "starting_structure": "a calculated one from the Materials Project"}, "ground_state": {"method": "r²SCAN", "program": "our DFT code", "energy_above_hull_meV_per_atom": 0, "magnetic_order": "none"}, "notes_on_the_results": {"notes": ["Aligned by the mean electrostatic potential, HSE06's valence-band top lies 0.25 eV below r²SCAN's, and its conduction-band bottom 0.11 eV above r²SCAN's, whose gap is 1.31 eV with the supercell's settings. Unless it is said below, a deep level stays put while those edges move, so its depth changes by that edge's shift.", "At a charge of +1, with two unpaired electrons and 85% of the atoms' spin on one Cr, it has 4 P at 2.29 to 2.35 Å, where In had 4 P at 2.57 to 2.62 Å. At a charge of 0, with three unpaired electrons and 88% of the atoms' spin on one Cr, it has 4 P at 2.36 to 2.43 Å, where In had 4 P at 2.57 to 2.62 Å. At a charge of −1, with four unpaired electrons and 91% of the atoms' spin on one Cr, it has 4 P at 2.48 Å, where In had 4 P at 2.57 to 2.62 Å. At a charge of −2, with five unpaired electrons and 90% of the atoms' spin on one Cr, it has 4 P at 2.51 to 2.59 Å, where In had 4 P at 2.57 to 2.62 Å.", "At a charge of 0 the defect can capture an electron from the conduction-band bottom, which frees 0.85 eV. The atoms then move, by 1.5 amu^½ Å in mass-weighted distance, and give 0.35 eV to phonons, so the emission peaks at 0.50 eV. Of that relaxation, 0.10 eV is the correction for the cell's size, mostly for the ions' polarisation beyond it. The motion and its forces are only those within the cell. By the forces that set off that motion, the phonons' mean energy is 32 meV, and so the Huang–Rhys factor is 11. That makes the band 0.25 eV wide at half its height in the cold, and 0.34 eV at 300 K. The two states' parabolas cross 0.18 eV up, which is the classical barrier to capture without light. Any error in HSE06's gap passes into these energies. Stiff modes rule the phonons' mean energy, so the Huang–Rhys factor is a lower bound. This isn't the light of a transition within Cr's own d or f shells, which wasn't calculated. In our tests in GaN, this method's emission peaks were 0.15 to 0.9 eV too low.", "Where Cr has a partly filled d or f shell, its levels are less sure, since r²SCAN misplaces such a shell. That near the conduction-band bottom, and at so high a charge, (−1/−2) may not lie in the gap at all, given the error of the correction for the cell's size.", "With the Fermi level less than 0.10 eV above the valence-band top, or less than 0.44 eV below the conduction-band bottom, its energy is below zero, so it would form until it had pushed the Fermi level back."]}, "run_times": {"this_property": ["Our DFT code, r²SCAN single point (28 atoms, 20 k-points): 23 s on 4 vCPUs (Intel Xeon 6975P-C).", "Our DFT code, HSE06 single point with band energies (28 atoms, 12 k-points, bands at 1 k-point): 2.0 min on 32 vCPUs (Intel Xeon).", "Our DFT code, r²SCAN single point with band energies (28 atoms, 32 k-points, bands at 4 k-points): 13 s on 16 vCPUs (Intel Xeon).", "Our DFT code, r²SCAN DFPT Γ-point phonons, permittivity and Born charges with their ground state (28 atoms, 40 k-points, 176-point k-mesh for the density and further k-points of its own for the field's response): 7.5 min on 16 vCPUs (AMD EPYC).", "pydefect, finite-size charge corrections, 42 runs: 2 to 3 s each on 4 vCPUs, summing to 1.7 min.", "Its runs, timed or not, include those on the perfect crystal, and any on an element, but not those behind its hull of competing phases."]}}